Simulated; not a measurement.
{"formula": "MgHfRhPt", "space_group": "F-43m", "property": "orbital make-up of the electronic states", "method": {"name": "r²SCAN, with Löwdin's projections of the states", "program": "our DFT code", "known_error": "In our tests on 61 crystals, our DFT code and VASP agreed within 0.05 eV on a centre and 1 point on a share nine times in ten, but another choice of orbitals often changes a share by 10 to 60% of itself, and typically moves a centre by 0.1 eV, or by 0.3 for an early metal's d and 0.7 for a metal's p."}, "notes": ["Our DFT code projects the states on free atoms' orbitals, made orthogonal by Löwdin's method, and our own script averages over energy, so counts and shares are approximate.", "A shell's centre is the mean energy of the middle 80% of its filled states, over all its element's atoms, and its marks are the means around their 10% and 90% points. Its count includes its share of the bonds, so a formally empty shell has one too.", "Energies are from the Fermi level, and states are counted down to −12 eV, or −17 for Hf 5d. A shell may have gaps between its marks, so its centre is a mean and needn't be a level. Weight in a distant band can pull a mark far out, and the centre too.", "Densities of states are of both spins, and are converged to about 5%, except beside narrow peaks and in dips. Those at the Fermi level are averaged over about 0.1 eV, so beside a steep edge they take in its tail.", "The rest of the states lies in shells that aren't named, such as most elements' outer s, or in no orbital, as between the atoms. Most metals' empty p shells aren't projected on, so their neighbours' counts and shares take in part of that weight.", "These states are calculated without spin–orbit coupling, which would split Hf 5d and Pt 5d."], "structure": {"cell": {"a": 6.404}, "sites": [["Mg", "4a", 0, 0, 0], ["Hf", "4b", 0.5, 0.5, 0.5], ["Rh", "4c", 0.25, 0.25, 0.25], ["Pt", "4d", 0.75, 0.75, 0.75]], "relaxed_in": "r²SCAN", "starting_structure": "a calculated one from the Alexandria database"}, "values": {"filled_shells": {"Hf 5d": {"electrons_per_atom": 3.0, "centre_eV": -3.4, "lower_mark_eV": -5.5, "upper_mark_eV": -0.7}, "Rh 4d": {"electrons_per_atom": 8.5, "centre_eV": -2.79, "lower_mark_eV": -4.7, "upper_mark_eV": -1.5}, "Pt 5d": {"electrons_per_atom": 9.0, "centre_eV": -4.26, "lower_mark_eV": -5.3, "upper_mark_eV": -2.4}}, "states_at_the_fermi_level_per_eV_per_atom": 0.59, "mean_states_per_eV_per_atom_in_ranges_from_the_fermi_level": {"−1.5 to 0 eV": 0.38, "−0.3 to 0 eV": 0.71, "0 to 0.3 eV": 0.53, "0 to 1.5 eV": 0.53}, "shares_at_the_fermi_level_percent": {"Rh 4d": 31, "Hf 5d": 23, "Pt 5d": 16, "the rest": 30}, "states_at_the_fermi_level_per_eV_per_atom_of_its_element": {"Hf 5d": 0.55, "Rh 4d": 0.73, "Pt 5d": 0.37}}, "ground_state": {"method": "r²SCAN", "program": "our DFT code", "energy_above_hull_meV_per_atom": 28, "magnetic_order": "none"}, "notes_on_the_results": {"notes": ["Within 1.5 eV of the Fermi level the density of states, per eV and atom and averaged over about 0.1 eV, is highest (0.75) at −0.15 eV. Within 1.5 eV of the Fermi level it is lowest (0.13) at −0.55 eV."]}, "run_times": {"this_property": ["Our DFT code, r²SCAN single point with density of states (4 atoms, 10×10×10 k-mesh, 18×18×18 k-mesh for the density of states): 24 s on 4 vCPUs (AMD EPYC)."]}}